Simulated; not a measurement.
{"step": "CH2OH* → CH2* + OH*", "face": "tetragonal MoSi₂(112)", "about": "Part of a network of reactions for the thermal atomic layer deposition of MoSi2 on itself. The slab was cut from the crystal at rev-vdW-DF2's lattice (a = 3.215, c = 7.867 Å), and is 8.3 Å thick, with its lowest 57% of atoms held and Si outermost. In rev-vdW-DF2 it had the lowest surface energy of 19 endings of 9 low-index faces that aren't polar, each in its smallest cell, at chemical potentials midway between those of the film's equilibria with its two neighbouring solids. In rev-vdW-DF2's tests of this slab with Cl, CO and an adatom, a finer k-mesh than the energies' moved an energy of adsorption by up to 0.02 eV (1.8%), a wider cell (where the site was the same) by 0.03 eV (2.3%), and more held layers by 0.09 eV (7.4%), where the percentages are of those energies' mean size. Its outer atoms shift off their symmetric places, in patterns that lie within 0.02 eV a cell of one another. The film is taken to be this form of the crystal, though it may grow in another, or be amorphous.", "method": "Plane-wave PAW DFT in our DFT code. rev-vdW-DF2 made the structures and vibrations, from starts that learned potentials proposed, and r²SCAN+rVV10, optB88-vdW and RPBE are single points on those structures. optB88-vdW is close kin to rev-vdW-DF2, so their agreement shows little, and RPBE has no dispersion, so it binds large fragments too weakly. A star marks what is adsorbed. Each fragment is alone in its cell on a clean face, where a film that grows is crowded and rough. Energies are electronic, with no zero-point energy unless they say so. The slab is Mo24Si60, with its lowest 48 atoms held, in a cell of 1.24 nm² by 25 Å, with a dipole correction. Its k-mesh is 2×2 shifted for structures and 3×3 for energies, which are extrapolated from a Gaussian smearing of 0.2 eV. Each energy had a search for lower electronic states. rev-vdW-DF2's also tested for a magnet, and the other methods have spin only where it found one. Wavenumbers are with the slab held still, so by the reduced mass the stretch of a bond to one of its atoms is too low, by up to about half where that atom is much the lighter. Reactants and products are each at their lowest found, and apart, from runs that aren't among those timed here. Atoms count as bonded within 1.22 times the sum of their covalent radii plus 0.1 Å, and hollows of different stacking aren't told apart.", "search": "The learned potential PET-MAD began 18 scans and 40 guesses with the bonds half made, and refined the lowest, which it also tried at 24 other places. Another learned potential climbed from 32 copies of the lowest tops. DFT tried 4 of the lowest paths, and a lower one may exist. Moves between sites and conformers are taken to be faster than the step. One calculator jumped between all these structures, which is the likely cause of any warning on its trajectory's energy.", "known_errors": ["Against 15 barriers of small molecules on Ru, Rh, Ir and NiAl, derived from measurements (three are those of functionals that match molecular beams, one of them RPBE), the mean absolute error was 0.41 eV (46% of the mean size) in rev-vdW-DF2, 0.50 (55%) in r²SCAN+rVV10, 0.35 (39%) in optB88-vdW and 0.16 (18%) in RPBE. On average rev-vdW-DF2 put the 7 from the gas 0.56 eV (77%) too low, the 5 splittings on the surface 0.29 eV (31%) too low and the 3 recombinations 0.28 eV (22%) too high. In rev-vdW-DF2, 29 differences between them of over 0.2 eV (0.87 on average) were 58% off, and 86% had the right sign. So rev-vdW-DF2 missed our pass mark (0.2 eV and 25%, with differences under 50% off and 85% right in sign). RPBE met it. Trends between faces are barely tested. No measured case had a halogen, a precursor or a large ligand, or was on Mo or a silicide.", "A random 162 steps were searched again on PET-MAD alone, about three times as hard and from another seed. In rev-vdW-DF2 its top was over 0.1 eV lower (about 14% of a typical barrier) in 24, and that much higher in 11. Only 10 of the lower ones were converged saddles that lead to the products, and those were at most 0.5 eV lower.", "As a test of the program alone, VASP made r²SCAN+rVV10 single points on the same structures for 1099 steps of smaller fragments without spin. Its barriers differed from our DFT code's by a mean 0.004 eV (0.6% of their mean size), and by at most 0.03."], "outcome": "The top is a saddle that was converged on DFT's forces, with a negative curvature along its mode. DFT relaxations from its two sides gave the structures before and after it. Those could stop at 0.05 eV/Å, so either may be a shelf and no true minimum.", "top_above_the_reactants_eV": {"rev-vdW-DF2": 0.88, "r²SCAN+rVV10": 0.91, "optB88-vdW": 0.88, "RPBE": 1.11, "range": "0.23 eV, 24% of their mean size (0.03 eV without RPBE)"}, "reaction_energy_eV": {"rev-vdW-DF2": -1.39, "r²SCAN+rVV10": -1.56, "optB88-vdW": -1.41, "RPBE": -1.26, "range": "0.30 eV, 21% of their mean size (0.17 eV without RPBE)", "signs": "agree"}, "rates": {"about": "By transition-state theory, at kT/h over the highest in free energy of the top and the two sides, with no tunnelling, diffusion or count of equivalent paths. Where two fragments meet, a constant is per site, and is to be multiplied by both coverages. The adsorbate's atoms vibrate harmonically on a rigid slab, with imaginary modes and those under 50 cm⁻¹ raised to that, which understates the entropy of what is loosely bound.", "°C": [200, 300, 400], "forward": {"rev-vdW-DF2_zero_point_change_to_the_top_eV": -0.06, "rev-vdW-DF2_prefactor_over_the_top_at_300_°C_per_s": "1.0e+12", "log10_rate_constant_per_s": {"rev-vdW-DF2": [3.2, 4.8, 5.9], "r²SCAN+rVV10": [2.9, 4.5, 5.6], "optB88-vdW": [3.2, 4.8, 5.9], "RPBE": [0.8, 2.8, 4.2], "range": [2.4, 2.0, 1.7], "range_without_RPBE": [0.3, 0.3, 0.3]}}, "backward": {"rev-vdW-DF2_zero_point_change_to_the_top_eV": 0.0, "rev-vdW-DF2_prefactor_over_the_top_at_300_°C_per_s": "4.3e+12", "log10_rate_constant_per_s": {"rev-vdW-DF2": [-11.5, -7.3, -4.3], "r²SCAN+rVV10": [-13.7, -9.1, -5.9], "optB88-vdW": [-11.8, -7.5, -4.5], "RPBE": [-12.7, -8.3, -5.2], "range": [2.2, 1.8, 1.6], "range_without_RPBE": [2.2, 1.8, 1.6]}}}, "in_rev-vdW-DF2": {"apart": {"CH2OH*": "C to 1 Si", "CH2*": "C to 2 Si", "OH*": "O to 1 Si"}, "along_the_path": {"before": {"eV_against_the_top_on_the_structures_mesh": -0.25, "parting_C1–O4_Å": 1.5, "bonded": "C to 1 Si; O to 1 Si"}, "top": {"eV_against_the_top_on_the_structures_mesh": 0.0, "parting_C1–O4_Å": 1.86, "bonded": "C to 1 Si; O to 1 Si"}, "after": {"eV_against_the_top_on_the_structures_mesh": -2.21, "parting_C1–O4_Å": 3.44, "bonded": "C to 2 Si; O to 1 Si"}}, "at_the_top": {"bonds_to_the_slab_Å": {"C1–Si(s)": [1.91], "O4–Si(s)": [1.81]}, "own_bonds_Å": {"C1–H2": 1.09, "C1–H3": 1.1, "O4–H5": 0.98}, "bader_charge_e": -1.02, "bader_charges_e": {"C1": -0.55, "H2": 0.07, "H3": 0.08, "O4": -1.19, "H5": 0.56}, "work_function_eV": {"clean": 4.58, "with_it": 4.13}, "largest_move_of_a_slab_atom_Å": 0.47, "wavenumbers_cm-1": "466i 133 167 208 434 514 625 659 888 920 1033 1300 3000 3109 3552", "structure_Å": "C1 0.00 0.00 1.24; H2 0.57 0.93 1.33; H3 -0.63 -0.24 2.10; O4 1.42 -1.14 1.66; H5 2.05 -0.56 2.15; Si(s) -0.69 -0.67 -0.42; Si(s) 2.07 -1.54 0.03"}}, "run_times": ["a search for a fragment's poses with the learned potential PET-MAD (89 atoms): 220 s on 16 vCPUs (AMD EPYC).", "a search for a step's saddles with the learned potential PET-MAD (89 atoms): 2,086 s on 16 vCPUs (AMD EPYC).", "rev-vdW-DF2 search for a saddle and its ends in our DFT code, with the learned potential PET-MAD choosing the steps, 2 runs (89 atoms): 437 to 753 s each on 16 vCPUs (AMD EPYC).", "rev-vdW-DF2 relaxation of a slab in our DFT code (84 atoms): 23 s on 16 vCPUs (AMD EPYC).", "rev-vdW-DF2 single point on a slab in our DFT code, with a search for lower electronic states, 3 runs (84 to 89 atoms): 16 to 322 s each on 16 vCPUs (AMD EPYC).", "r²SCAN+rVV10 single point on a slab in our DFT code, with a search for lower electronic states, 2 runs (84 to 89 atoms): 92 to 158 s each on 16 vCPUs (AMD EPYC).", "optB88-vdW single point on a slab in our DFT code, with a search for lower electronic states, 2 runs (84 to 89 atoms): 29 to 64 s each on 16 vCPUs (AMD EPYC).", "RPBE single point on a slab in our DFT code, with a search for lower electronic states, 2 runs (84 to 89 atoms): 41 to 45 s each on 16 vCPUs (AMD EPYC).", "searches for saddles and their ends with a learned potential, and not DFT (89 atoms): 8 s on one shared H100.", "rev-vdW-DF2 force constants of an adsorbate by finite differences in our DFT code (89 atoms): 414 s on 16 vCPUs (AMD EPYC)."]}